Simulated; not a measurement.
{"formula": "La3MgPd2", "space_group": "P4/mmm", "property": "optical response and colour of a metal", "method": {"name": "r²SCAN", "program": "dft", "known_error": "In our tests on 21 metals, its reflectance near 633 nm missed the measured one by 4 percentage points in the median, but by 19 to 28 in copper, TiN and AuAl₂, and in an earlier test by 38 in VN."}, "notes": ["The spectrum is that of independent particles, without local fields or spin–orbit coupling. The free electrons' damping isn't calculated, but taken as 0.1 eV. The transitions between bands are smeared by 0.1 eV, and their lifetimes, which would smooth peaks and dips, are left out.", "A reflectance is a flat surface's at normal incidence, and the colour is that of its mirror reflection in daylight. They and ε are means over polarisations. The film is free-standing and has that mean ε, and the sunlight is AM1.5G. The sphere is far smaller than the wavelength, and a value for a range is a mean over photon energy. The dip is the lowest clear local minimum from 390 to 750 nm, and its place is only rough.", "r²SCAN misplaces the f levels of La, so the transitions from or to them are unreliable.", "The lowest plasmon is taken as the first energy at which ε₁ rises through zero with an ε₂ under 2, or under 5 if that zero is sharp. The strongest peak of energy loss can lie far higher. Over 8 eV ε₁ often grazes zero, so the plasmon can be many eV wide, and another zero could have counted. Its energy hasn't been tested against measurement."], "structure": {"cell": {"a": 3.726, "c": 11.706}, "sites": [["La", "1a", 0, 0, 0], ["La", "2g", 0, 0, 0.3025], ["Mg", "1d", 0.5, 0.5, 0.5], ["Pd", "2h", 0.5, 0.5, 0.1598]], "relaxed_in": "r²SCAN", "starting_structure": "a calculated one from the Alexandria database"}, "values": {"unscreened_plasma_energy_of_free_electrons_eV": 3.95, "least_unscreened_plasma_energy_over_polarisations_eV": 3.71, "polarisation_of_plasmon_and_onset": "none, as they are those of the mean ε", "lowest_plasmon_eV": 10.55, "interband_onset_eV": null, "reflectance_percent": {"450 nm": 48, "550 nm": 49, "633 nm": 49, "650 nm": 49}, "permittivity_at_633_nm": {"ε1": -0.35, "ε2": 15}, "dip_in_reflectance": {"wavelength_nm": 560, "reflectance_percent": 48}, "interband_ε2": {"0.5 eV": 72, "0.75 eV": 42, "1 eV": 24, "1.25 eV": 18, "1.5 eV": 16, "2 eV": 15, "3 eV": 8.8, "5 eV": 8.0}, "plasmonic_quality_−ε1/ε2_at_633_nm": 0.02, "colour_CIELAB": {"L*": 76, "a*": -4, "b*": 1, "C*": 5}, "sunlight_absorbed_by_an_opaque_piece_percent": 42, "daylight_through_a_10_nm_film_percent": 29, "width_of_hyperbolic_range_eV": 0.0, "absorption_of_a_small_sphere_in_water_um2_per_um3": {"400 to 700 nm": 22, "700 to 1350 nm": 7.8}, "mean_interband_ε2_from_800_to_2500_nm": 31}, "ground_state": {"method": "r²SCAN", "program": "dft", "energy_above_hull_meV_per_atom": 90, "magnetic_order": "none"}, "notes_on_the_results": {"notes": ["The free electrons' plasma energy is 3.95 eV (4.1 across c and 3.7 along c). The mean ε₁ first rises through zero at 2.18 eV, but with an ε₂ of 14 that is too damped to count as a plasmon. The lowest zero that is sharp, or has little loss, is the plasmon at 10.55 eV.", "The mean ε₂ of the transitions between bands is already over 1 at 0.3 eV, the lowest energy that is looked at, so no onset is given. A clear window, in which it stays under 1 just above the plasmon, is looked for only where the plasmon lies under 5 eV.", "The absorption of a small sphere of it in water has no strong, clear peak between 0.5 and 5 eV, but rises to 67 μm² per μm³ by 5 eV. The sphere's plasmon needs ε₁ near −3.5 and a small ε₂.", "From 3.45 eV to 3.70 eV, ε₁ is negative for one polarisation and positive for another, and that is the widest of several such stretches. But to count as hyperbolic it has to be larger in size than ε₂ in both, and no such range is 0.05 eV wide. Within that stretch it comes nearest at 3.52 eV, where ε is −0.41 + 8.7i across c and 0.25 + 7.6i along c."]}, "run_times": {"this_property": ["r²SCAN single point with independent-particle optics (6 atoms, 384 k-points, 192-point k-mesh for the optics, 133 bands, k·p interpolation between the k-points): 62 s on 4 vCPUs (AMD EPYC)."]}}